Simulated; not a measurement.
{"series": "recombinative desorption, as the reaction changes (crystal: Si; face: (001)-2×1; cover of the other sites: none; site: the two atoms of one dimer; a guest atom: with one Sb atom in the nearest like top site that isn't bonded to the site)", "what_changes": "the reaction", "about": "These values are gathered from the members' own records, and the series may have further members that aren't given here. A pair of members is compared in the methods that have both. The methods disagree on it if two put it in opposite orders, each by more than any stated margin, and it's otherwise too close to tell if one is within that margin. Signs are counted likewise. A percentage is null where the mean size is within the margin. Agreement between methods doesn't show that they're right.", "quantities": [{"quantity": "the barrier from the lowest earlier minimum on the surface to the saddle, in eV", "methods_and_checks": ["Plane-wave PAW DFT on slabs in the DFT code, with no zero-point terms. A learned potential proposed the structures, r²SCAN+rVV10 converged them, and any other method is a single point on those. This sort of step missed our check against measurements. Against 6 measured barriers to the desorption of H₂ from Si, Ge and diamond, and of HCl and HBr from Ge, with zero-point terms added and the lowest of our mechanisms for each, r²SCAN+rVV10 was off by 0.33 eV on average (15% of their mean size), and too high in 4. On the same structures the error was 0.34 eV (15%) in HSE06-D3(BJ), 0.43 eV (19%) in rev-vdW-DF2, 0.49 eV (21%) in RPBE. Of 8 differences over 0.3 eV between those cases, r²SCAN+rVV10 had the right sign in 8, and was off by 0.63 eV (39%) on average. Most of the references rest on desorption peaks with an assumed prefactor, and are uncertain by about 15%. The largest misses, on diamond, are each for one mechanism. RPBE has no dispersion term, so can put a state that dispersion binds, as it does a large adsorbed molecule, far too high. The methods' agreement is therefore also counted without it."], "members": [{"member": "Cl* + H* → HCl(g), at the two atoms of one dimer (Si–Cl and Si–H)", "note": "Its own record lists a doubt. Its saddle is very loose, or another motion's.", "r²SCAN+rVV10": 2.69, "HSE06-D3(BJ)": 2.6, "rev-vdW-DF2": 2.45, "RPBE": 2.43}, {"member": "H* + H* → H₂(g), at the two atoms of one dimer (Si–H and Si–H)", "note": "Its own record lists a doubt. ", "r²SCAN+rVV10": 2.59, "HSE06-D3(BJ)": 2.54, "rev-vdW-DF2": 2.42, "RPBE": 2.43}], "agreement": {"margin": 0.03, "all methods but RPBE": {"on_each_member's_sign": {"agree": 2, "disagree": 0}, "on_each_pair's_order": {"agree": 0, "disagree": 0, "too_close_to_tell": 1}}, "all methods": {"on_each_member's_sign": {"agree": 2, "disagree": 0}, "on_each_pair's_order": {"agree": 0, "disagree": 0, "too_close_to_tell": 1}}, "HSE06-D3(BJ) against r²SCAN+rVV10": {"on_each_member's_sign": {"agree": 2, "disagree": 0}, "on_each_pair's_order": {"agree": 1, "disagree": 0}, "mean_difference": -0.07, "mean_absolute_difference_as_percent_of_the_mean_size": 2.7, "mean_absolute_difference_in_changes_between_members_as_percent_of_their_mean_size": 40.0}, "rev-vdW-DF2 against r²SCAN+rVV10": {"on_each_member's_sign": {"agree": 2, "disagree": 0}, "on_each_pair's_order": {"agree": 0, "disagree": 0, "too_close_to_tell": 1}, "mean_difference": -0.205, "mean_absolute_difference_as_percent_of_the_mean_size": 7.8, "mean_absolute_difference_in_changes_between_members_as_percent_of_their_mean_size": 70.0}, "RPBE against r²SCAN+rVV10": {"on_each_member's_sign": {"agree": 2, "disagree": 0}, "on_each_pair's_order": {"agree": 0, "disagree": 0, "too_close_to_tell": 1}, "mean_difference": -0.21, "mean_absolute_difference_as_percent_of_the_mean_size": 8.0, "mean_absolute_difference_in_changes_between_members_as_percent_of_their_mean_size": 100.0}}}, {"quantity": "the largest rise on the whole way from the reactants to the products, any desorption included, in eV", "methods_and_checks": ["Plane-wave PAW DFT on slabs in the DFT code, with no zero-point terms. A learned potential proposed the structures, r²SCAN+rVV10 converged them, and any other method is a single point on those. This sort of step missed our check against measurements. Against 6 measured barriers to the desorption of H₂ from Si, Ge and diamond, and of HCl and HBr from Ge, with zero-point terms added and the lowest of our mechanisms for each, r²SCAN+rVV10 was off by 0.33 eV on average (15% of their mean size), and too high in 4. On the same structures the error was 0.34 eV (15%) in HSE06-D3(BJ), 0.43 eV (19%) in rev-vdW-DF2, 0.49 eV (21%) in RPBE. Of 8 differences over 0.3 eV between those cases, r²SCAN+rVV10 had the right sign in 8, and was off by 0.63 eV (39%) on average. Most of the references rest on desorption peaks with an assumed prefactor, and are uncertain by about 15%. The largest misses, on diamond, are each for one mechanism. RPBE has no dispersion term, so can put a state that dispersion binds, as it does a large adsorbed molecule, far too high. The methods' agreement is therefore also counted without it."], "members": [{"member": "Cl* + H* → HCl(g), at the two atoms of one dimer (Si–Cl and Si–H)", "note": "Its own record lists a doubt.", "r²SCAN+rVV10": 2.98, "HSE06-D3(BJ)": 2.92, "rev-vdW-DF2": 2.71, "RPBE": 2.43}, {"member": "H* + H* → H₂(g), at the two atoms of one dimer (Si–H and Si–H)", "note": "Its own record lists a doubt. ", "r²SCAN+rVV10": 2.59, "HSE06-D3(BJ)": 2.54, "rev-vdW-DF2": 2.42, "RPBE": 2.43}], "agreement": {"margin": 0.03, "all methods but RPBE": {"on_each_member's_sign": {"agree": 2, "disagree": 0}, "on_each_pair's_order": {"agree": 1, "disagree": 0}}, "all methods": {"on_each_member's_sign": {"agree": 2, "disagree": 0}, "on_each_pair's_order": {"agree": 0, "disagree": 0, "too_close_to_tell": 1}}, "HSE06-D3(BJ) against r²SCAN+rVV10": {"on_each_member's_sign": {"agree": 2, "disagree": 0}, "on_each_pair's_order": {"agree": 1, "disagree": 0}, "mean_difference": -0.055, "mean_absolute_difference_as_percent_of_the_mean_size": 2.0, "mean_absolute_difference_in_changes_between_members_as_percent_of_their_mean_size": 2.6}, "rev-vdW-DF2 against r²SCAN+rVV10": {"on_each_member's_sign": {"agree": 2, "disagree": 0}, "on_each_pair's_order": {"agree": 1, "disagree": 0}, "mean_difference": -0.22, "mean_absolute_difference_as_percent_of_the_mean_size": 7.9, "mean_absolute_difference_in_changes_between_members_as_percent_of_their_mean_size": 25.6}, "RPBE against r²SCAN+rVV10": {"on_each_member's_sign": {"agree": 2, "disagree": 0}, "on_each_pair's_order": {"agree": 0, "disagree": 0, "too_close_to_tell": 1}, "mean_difference": -0.355, "mean_absolute_difference_as_percent_of_the_mean_size": 12.7, "mean_absolute_difference_in_changes_between_members_as_percent_of_their_mean_size": 100.0}}}, {"quantity": "the reaction energy, in eV", "methods_and_checks": ["Plane-wave PAW DFT on slabs in the DFT code, with no zero-point terms. A learned potential proposed the structures, r²SCAN+rVV10 converged them, and any other method is a single point on those. This sort of step missed our check against measurements. Against 6 measured barriers to the desorption of H₂ from Si, Ge and diamond, and of HCl and HBr from Ge, with zero-point terms added and the lowest of our mechanisms for each, r²SCAN+rVV10 was off by 0.33 eV on average (15% of their mean size), and too high in 4. On the same structures the error was 0.34 eV (15%) in HSE06-D3(BJ), 0.43 eV (19%) in rev-vdW-DF2, 0.49 eV (21%) in RPBE. Of 8 differences over 0.3 eV between those cases, r²SCAN+rVV10 had the right sign in 8, and was off by 0.63 eV (39%) on average. Most of the references rest on desorption peaks with an assumed prefactor, and are uncertain by about 15%. The largest misses, on diamond, are each for one mechanism. RPBE has no dispersion term, so can put a state that dispersion binds, as it does a large adsorbed molecule, far too high. The methods' agreement is therefore also counted without it."], "members": [{"member": "Cl* + H* → HCl(g), at the two atoms of one dimer (Si–Cl and Si–H)", "note": "Its own record lists a doubt.", "r²SCAN+rVV10": 2.98, "HSE06-D3(BJ)": 2.92, "rev-vdW-DF2": 2.71, "RPBE": 2.37}, {"member": "H* + H* → H₂(g), at the two atoms of one dimer (Si–H and Si–H)", "note": "Its own record lists a doubt.", "r²SCAN+rVV10": 2.13, "HSE06-D3(BJ)": 2.1, "rev-vdW-DF2": 1.86, "RPBE": 1.72}], "agreement": {"margin": 0.03, "all methods but RPBE": {"on_each_member's_sign": {"agree": 2, "disagree": 0}, "on_each_pair's_order": {"agree": 1, "disagree": 0}}, "all methods": {"on_each_member's_sign": {"agree": 2, "disagree": 0}, "on_each_pair's_order": {"agree": 1, "disagree": 0}}, "HSE06-D3(BJ) against r²SCAN+rVV10": {"on_each_member's_sign": {"agree": 2, "disagree": 0}, "on_each_pair's_order": {"agree": 1, "disagree": 0}, "mean_difference": -0.045, "mean_absolute_difference_as_percent_of_the_mean_size": 1.8, "mean_absolute_difference_in_changes_between_members_as_percent_of_their_mean_size": 3.5}, "rev-vdW-DF2 against r²SCAN+rVV10": {"on_each_member's_sign": {"agree": 2, "disagree": 0}, "on_each_pair's_order": {"agree": 1, "disagree": 0}, "mean_difference": -0.27, "mean_absolute_difference_as_percent_of_the_mean_size": 10.6, "mean_absolute_difference_in_changes_between_members_as_percent_of_their_mean_size": 0.0}, "RPBE against r²SCAN+rVV10": {"on_each_member's_sign": {"agree": 2, "disagree": 0}, "on_each_pair's_order": {"agree": 1, "disagree": 0}, "mean_difference": -0.51, "mean_absolute_difference_as_percent_of_the_mean_size": 20.0, "mean_absolute_difference_in_changes_between_members_as_percent_of_their_mean_size": 23.5}}}]}